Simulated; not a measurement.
{"formula": "Sr3Au9Sn2", "space_group": "Immm", "property": "optical response and colour of a metal", "method": {"name": "r²SCAN", "program": "dft", "known_error": "In our tests on 21 metals, its reflectance near 633 nm missed the measured one by 4 percentage points in the median, but by 19 to 28 in copper, TiN and AuAl₂, and in an earlier test by 38 in VN."}, "notes": ["The spectrum is that of independent particles, without local fields or spin–orbit coupling. The free electrons' damping isn't calculated, but taken as 0.1 eV. The transitions between bands are smeared by 0.1 eV, and their lifetimes, which would smooth peaks and dips, are left out.", "A reflectance is a flat surface's at normal incidence, and the colour is that of its mirror reflection in daylight. They and ε are means over polarisations. The film is free-standing and has that mean ε, and the sunlight is AM1.5G. The sphere is far smaller than the wavelength, and a value for a range is a mean over photon energy.", "r²SCAN puts the filled d bands of Au too high, so any transitions from them begin too low, in a true metal by some tenths of an eV.", "The lowest plasmon is taken as the first energy at which ε₁ rises through zero with an ε₂ under 2, or under 5 if that zero is sharp."], "structure": {"cell": {"a": 4.726, "b": 9.705, "c": 14.086}, "sites": [["Sr", "2a", 0, 0, 0], ["Sr", "4i", 0, 0, 0.2849], ["Au", "2d", 0.5, 0, 0.5], ["Au", "8l", 0, 0.2896, 0.1407], ["Au", "8l", 0, 0.3599, 0.3429], ["Sn", "4h", 0, 0.1836, 0.5]], "relaxed_in": "r²SCAN", "starting_structure": "a calculated one from the Alexandria database"}, "values": {"unscreened_plasma_energy_of_free_electrons_eV": 4.06, "least_unscreened_plasma_energy_over_polarisations_eV": 3.89, "polarisation_of_plasmon_and_onset": "none, as they are those of the mean ε", "lowest_plasmon_eV": null, "interband_onset_eV": null, "reflectance_percent": {"450 nm": 59, "550 nm": 65, "633 nm": 69, "650 nm": 69}, "permittivity_at_633_nm": {"ε1": -13, "ε2": 17}, "interband_ε2": {"0.5 eV": 59, "0.75 eV": 53, "1 eV": 57, "1.25 eV": 40, "1.5 eV": 28, "2 eV": 16, "3 eV": 7.0, "5 eV": 5.3}, "plasmonic_quality_−ε1/ε2_at_633_nm": 0.75, "colour_CIELAB": {"L*": 85, "a*": 1, "b*": 6, "C*": 6}, "sunlight_absorbed_by_an_opaque_piece_percent": 33, "daylight_through_a_10_nm_film_percent": 30, "width_of_hyperbolic_range_eV": 0.0, "absorption_of_a_small_sphere_in_water_um2_per_um3": {"400 to 700 nm": 24, "700 to 1350 nm": 3.9}, "mean_interband_ε2_from_800_to_2500_nm": 47}, "ground_state": {"method": "r²SCAN", "program": "dft", "energy_above_hull_meV_per_atom": 30, "magnetic_order": "none"}, "notes_on_the_results": {"notes": ["The free electrons' plasma energy is 4.06 eV (4.3 along a, 3.9 along b and 3.9 along c). The mean ε₁ first rises through zero at 8.56 eV, but with an ε₂ of 2.3 that is too damped to count as a plasmon. With such a loss a zero counts only if its width is under a fifth of its energy, and this one's width is more than that energy. The mean ε has no plasmon up to 22 eV.", "The mean ε₂ of the transitions between bands is already over 1 at 0.3 eV, the lowest energy that is looked at, so no onset is given.", "At 633 nm, depending on the polarisation, it reflects 74% along a, 67% along b and 65% along c, a contrast of 9 points.", "The absorption of a small sphere of it in water has no strong, clear peak between 0.5 and 5 eV, but rises to 76 μm² per μm³ by 5 eV. The sphere's plasmon needs ε₁ near −3.5 and a small ε₂.", "From 4.04 eV to 4.94 eV, ε₁ is negative for one polarisation and positive for another, and that is the widest of several such stretches. But to count as hyperbolic it has to be larger in size than ε₂ in both, and no such range is 0.05 eV wide. Within that stretch it comes nearest at 4.40 eV, where ε is −1.0 + 4.4i along a, 0.61 + 5.3i along b and −0.85 + 6.3i along c."]}, "run_times": {"this_property": ["r²SCAN single point with independent-particle optics (14 atoms, 189 k-points, 222 bands, k·p interpolation between the k-points): 3.4 min on 4 vCPUs (AMD EPYC)."]}}